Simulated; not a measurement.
{"formula": "Gd5V2O12", "space_group": "C2", "property": "electric field gradients and quadrupole couplings", "method": {"name": "r²SCAN+U (U = 1 eV on V)", "program": "dft", "known_error": "In our tests on 74 crystals, none a known magnet or with a U, 83 quadrupole couplings lay typically 10% from the measured ones, but small ones can be far off, and in four salts with nearly degenerate d orbitals Fe's Mössbauer splittings were mostly 1.6 to 3 times too large."}, "notes": ["The gradients are for atoms at rest. Vzz is the tensor's principal value of largest size. A coupling is the size of eQVzz/h, for the isotope's tabulated quadrupole moment Q (Stone, IAEA, INDC(NDS)-0833, 2021). A site's number counts its element's sites in the structure's order.", "Spin–orbit coupling is left out, which can move the gradients at and beside Gd. In our tests it moved some heavy elements' by next to nothing, and Bi's in Bi₂Se₃ by over half.", "The gradient at Gd1, Gd2 and Gd3 is less sure than the known error says: in our tests on three metals, Gd's was 0.4 to 1.6 times the measured one.", "The gradients are those of the magnetic state, whose order, uneven filling of the orbitals or slight distortion can give a site a gradient or an asymmetry that the structure's symmetry forbids. Where it makes a site's atoms differ, the largest is given. An NQR line leaves out the hyperfine field of that order, which would split it.", "The remaining notes are on the crystal's structure and ground state.", "In our tests on oxides, the gap in r²SCAN with a U missed measured ones by 0.5 eV on average, and was about as often too wide as too narrow.", "r²SCAN+U can choose the wrong magnetic order, or give one to a crystal that really has none."], "caution": "Some of these results are doubtful; see the notes after them.", "structure": {"cell": {"a": 12.258, "b": 5.861, "c": 7.372, "beta": 107.47}, "sites": [["Gd", "2a", 0, 0, 0], ["Gd", "4c", 0.1906, 0.5015, 0.3321], ["Gd", "4c", 0.1925, 0.5028, 0.8575], ["V", "2b", 0, 0.2663, 0.5], ["V", "2b", 0, 0.7929, 0.5], ["O", "4c", 0.0003, 0.5059, 0.3245], ["O", "4c", 0.0011, 0.9883, 0.6804], ["O", "4c", 0.1534, 0.2511, 0.0772], ["O", "4c", 0.1543, 0.751, 0.078], ["O", "4c", 0.1563, 0.7408, 0.5771], ["O", "4c", 0.1563, 0.2549, 0.5767]], "relaxed_in": "r²SCAN+U (U = 1 eV on V)", "starting_structure": "a guess, made by putting other elements into another crystal's structure, and relaxing or resizing it with learned potentials"}, "values": {"sites": {"Gd1": {"Vzz_1e21_V_per_m2": -20.2, "asymmetry": 0.31, "isotope": "155Gd", "quadrupole_coupling_size_MHz": 620, "highest_NQR_line_MHz": 315}, "Gd2": {"Vzz_1e21_V_per_m2": -1.96, "asymmetry": 0.81, "isotope": "155Gd", "quadrupole_coupling_size_MHz": 60.1, "highest_NQR_line_MHz": 33.2}, "Gd3": {"Vzz_1e21_V_per_m2": -4.85, "asymmetry": 0.91, "isotope": "155Gd", "quadrupole_coupling_size_MHz": 149, "highest_NQR_line_MHz": 84.1}, "V1": {"Vzz_1e21_V_per_m2": -1.82, "asymmetry": 0.03, "Vzz_axis": "towards a neighbouring O", "isotope": "51V", "quadrupole_coupling_size_MHz": 2.29, "highest_NQR_line_MHz": 0.491}, "V2": {"Vzz_1e21_V_per_m2": -4.86, "asymmetry": 0.26, "Vzz_axis": "towards a neighbouring O", "isotope": "51V", "quadrupole_coupling_size_MHz": 6.11, "highest_NQR_line_MHz": 1.3}, "O1": {"Vzz_1e21_V_per_m2": 2.64, "asymmetry": 0.74, "isotope": "17O", "quadrupole_coupling_size_MHz": 1.63, "highest_NQR_line_MHz": 0.45}, "O2": {"Vzz_1e21_V_per_m2": -3.54, "asymmetry": 0.75, "isotope": "17O", "quadrupole_coupling_size_MHz": 2.19, "highest_NQR_line_MHz": 0.604}, "O3": {"Vzz_1e21_V_per_m2": -0.87, "asymmetry": 0.55, "isotope": "17O", "quadrupole_coupling_size_MHz": 0.536, "highest_NQR_line_MHz": 0.153}, "O4": {"Vzz_1e21_V_per_m2": -0.67, "asymmetry": 0.52, "isotope": "17O", "quadrupole_coupling_size_MHz": 0.413, "highest_NQR_line_MHz": 0.118}, "O5": {"Vzz_1e21_V_per_m2": 3.28, "asymmetry": 0.6, "isotope": "17O", "quadrupole_coupling_size_MHz": 2.03, "highest_NQR_line_MHz": 0.574}, "O6": {"Vzz_1e21_V_per_m2": -1.32, "asymmetry": 0.78, "isotope": "17O", "quadrupole_coupling_size_MHz": 0.82, "highest_NQR_line_MHz": 0.225}}}, "ground_state": {"method": "r²SCAN+U", "program": "dft", "energy_above_hull_meV_per_atom": 8, "magnetic_order": "ferrimagnetic", "kind_of_order_is_decided_in_this_method": false}, "notes_on_the_results": {"notes": ["By Löwdin's projections, V1's d orbitals hold 3.20 electrons, and dxy + dx²−y² − (dxz + dyz)/2 − dz² is +0.49, with z along the axis of Vzz; V2's d orbitals hold 3.14 electrons, and dxy + dx²−y² − (dxz + dyz)/2 − dz² is −0.06, with z along the axis of Vzz. These counts move charge from anions to cations, so they compare only between sites with like neighbours, and to about 0.03 electron. A positive imbalance makes Vzz more positive, but uneven p orbitals, which aren't counted, often outweigh it.", "Where the asymmetry is near 1, Vzz's sign and axis say little.", "The remaining notes are on the crystal's structure and ground state.", "The magnetic order is undecided, since the lowest states are too close to rank with confidence.", "The electrons with a U may settle in several states, and this is the lowest that a search found in this cell."]}, "run_times": {"this_property": ["r²SCAN+U single point with electric field gradients (19 atoms, 180 k-points, spin-polarised): 72 s on 16 vCPUs (AMD EPYC).", "r²SCAN+U single point (19 atoms, 180 k-points, spin-polarised): 2.2 min on 16 vCPUs (Intel Xeon).", "Together these used 54 vCPU-minutes."]}}